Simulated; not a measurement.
{"formula": "Hf2NiRuSb2", "space_group": "I-42d", "property": "large polarons", "method": {"name": "r²SCAN, by Fröhlich's model and Feynman's solution of it, from the band masses, the Born charges and the vibrations at Γ", "program": "dft", "known_error": "In our tests on six simple semiconductors and halides, the electrons' coupling lay within 20% of the value that follows from measurements in five (listed by Devreese, arXiv:cond-mat/0004497) and was half of it in CuCl (whose measured phonon we took from memory), and holes, edges of d or f bands and compounds of Pb, Bi or Po weren't tested."}, "notes": ["Spin–orbit coupling is left out. Where an edge is made of the levels of Hf or Sb, other than s levels, it can change that carrier's mass severalfold, and the other values change with the mass.", "Masses are in electron masses, at the polar phonons' energy from each band edge, and α is the Fröhlich coupling. The model leaves out short-range forces, which can trap a carrier whatever its α.", "Here k is in the reciprocal vectors of the cell that is given."], "caution": "Some of these results are doubtful; see the notes after them.", "structure": {"cell": {"a": 6.184, "c": 12.343}, "sites": [["Hf", "8d", 0.2479, 0.25, 0.125], ["Ni", "4a", 0, 0, 0], ["Ru", "4b", 0, 0, 0.5], ["Sb", "8d", 0.7551, 0.25, 0.125]], "relaxed_in": "r²SCAN", "starting_structure": "a calculated one from the Open Quantum Materials Database"}, "values": {"electron_frohlich_coupling": 0.297, "electron_polaron_binding_meV": 9.2, "electron_polaron_mass_m_e": 0.74, "hole_frohlich_coupling": 0.258, "hole_polaron_binding_meV": 8.0, "hole_polaron_mass_m_e": 0.6, "mean_longitudinal_polar_phonon_meV": 31}, "ground_state": {"method": "r²SCAN", "program": "dft", "energy_above_hull_meV_per_atom": 0, "magnetic_order": "none"}, "notes_on_the_results": {"notes": ["ε∞ is 16.96 and ε₀ is 23.9, and 1/ε∞ − 1/ε₀, as a mean over directions, is 0.0171. The longitudinal polar modes that screen most lie at about 31 meV.", "Electrons, at a point near k = (0, 0, 0.78): the conductivity mass is 0.70, and α uses ⟨√m⟩² = 0.68. Summed over the polar modes, α is 0.30, and with a mean phonon of 31 meV the length √(ħ/2mω) is 13.4 Å. The polaron is bound by 9.2 meV, and its mass is 0.74.", "Holes, at Γ: the conductivity mass is 0.57, and α uses ⟨√m⟩² = 0.52. Summed over the polar modes, α is 0.26, and with a mean phonon of 31 meV the length √(ħ/2mω) is 15.4 Å. The polaron is bound by 8.0 meV, and its mass is 0.60.", "Each band within 0.12 eV of an edge is calculated out to 0.4 Å⁻¹ from it, and interpolated smoothly between the calculated directions. The conductivity mass is from the carriers' mean squared speed in those bands, by Boltzmann's weights. Their kT is set to two fifths of the phonons' energy, so that a parabolic band's current would be carried at that energy.", "For the coupling and the range of masses, a band is taken as a parabola in each direction, which understates α and the polaron's mass where it flattens further out. Where it doesn't reach the phonons' energy, the parabola is fitted where it comes nearest to that, and is rough. In the coupling, a split-off band counts by its Boltzmann factor at 300 K, or is left out if it's over 0.04 eV away and flat in some direction. A polaron's mass is the conductivity mass times the factor that Feynman's whole solution gives for the ellipsoid that best fits its band.", "With so narrow a calculated gap, ε∞ and a light band's mass can be far off, and the polarons' values with them.", "The remaining notes are on the crystal's structure and ground state.", "Without spin–orbit coupling, a narrow gap in r²SCAN of a compound of Sb, Te, Hg or Tl can be too wide as well as too narrow."]}, "run_times": {"this_property": ["r²SCAN DFPT Γ-point phonons, permittivity and Born charges with their ground state (12 atoms, 5×5×5 k-mesh, further k-points of its own for the field's response): 3.4 min on 16 vCPUs (Intel Xeon).", "r²SCAN single point with band energies, 3 runs (12 atoms, 5×5×5 k-mesh): from 30 s (bands at 1 k-point) to 82 s (bands at 49 k-points) on 4 vCPUs (Intel Xeon), summing to 3.2 min.", "Together these used 67 vCPU-minutes."]}}